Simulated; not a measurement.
{"formula": "CaCu2In", "space_group": "Pnma", "property": "electric field gradients and quadrupole couplings", "method": {"name": "r²SCAN", "program": "dft", "known_error": "In our tests on 74 crystals, 83 quadrupole couplings of various elements lay typically 10% from the measured ones, and within 25% four times in five, though small ones can be far off."}, "notes": ["The gradients are for atoms at rest. Vzz is the tensor's principal value of largest size. A coupling is the size of eQVzz/h, for the isotope's tabulated quadrupole moment Q (Stone, IAEA, INDC(NDS)-0833, 2021).", "Spin–orbit coupling is left out, which can move the gradients at and beside In. In our tests it moved some heavy elements' by next to nothing, and Bi's in Bi₂Se₃ by over half."], "caution": "Some of these results are doubtful; see the notes after them.", "structure": {"cell": {"a": 7.238, "b": 6.525, "c": 6.864}, "sites": [["Ca", "4c", 0.0078, 0.25, 0.1618], ["Cu", "8d", 0.1567, 0.0625, 0.5469], ["In", "4c", 0.3465, 0.25, 0.814]], "relaxed_in": "r²SCAN", "starting_structure": "a guess, made by putting other elements into a known structure and scaling its cell"}, "values": {"sites": {"Ca": {"Vzz_1e21_V_per_m2": -1.09, "asymmetry": 0.31, "isotope": "43Ca", "quadrupole_coupling_size_MHz": 1.08, "highest_NQR_line_MHz": 0.229}, "Cu": {"Vzz_1e21_V_per_m2": 4.54, "asymmetry": 0.78, "Vzz_axis": "at 54° to its shortest bond (to Cu)", "isotope": "63Cu", "quadrupole_coupling_size_MHz": 24.1, "highest_NQR_line_MHz": 13.2}, "In": {"Vzz_1e21_V_per_m2": 14.5, "asymmetry": 0.17, "isotope": "115In", "quadrupole_coupling_size_MHz": 271, "highest_NQR_line_MHz": 45.1}}}, "ground_state": {"method": "r²SCAN", "program": "dft", "energy_above_hull_meV_per_atom": 96, "magnetic_order": "none"}, "notes_on_the_results": {"notes": ["By Löwdin's projections, Cu's d orbitals hold 9.78 electrons, and dxy + dx²−y² − (dxz + dyz)/2 − dz² is −0.03, with z along the axis of Vzz. These counts move charge from anions to cations, so they compare only between sites with like neighbours, and to about 0.03 electron. A positive imbalance makes Vzz more positive, but uneven p orbitals, which aren't counted, often outweigh it.", "At Ca and In, a coarser mesh of k-points may change the gradient by up to a quarter, or by 0.04 × 10²¹ V/m² where it is small.", "The remaining notes are on the crystal's structure and ground state.", "The crystal's relaxation moved far from the starting structure.", "Another structure of this formula, one from Alexandria in space group Pmma, lies 68 meV per atom below the crystal."]}, "run_times": {"this_property": ["r²SCAN single point with electric field gradients, 2 runs (16 atoms): 15 s (300 k-points) and 26 s (588 k-points) on 16 vCPUs (Intel Xeon).", "r²SCAN single point (16 atoms, 300 k-points): 31 s on 16 vCPUs (Intel Xeon).", "Together these used 19 vCPU-minutes."]}}